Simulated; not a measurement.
{"property": "binding of a point defect to a dislocation", "host": "ZnSe", "host_structure": "zinc-blende", "dislocation": "30° Shockley partial", "burgers_vector": "1/6⟨112⟩, 2.31 Å long", "line": "⟨110⟩", "glide_plane": "{111}", "core": "Zn core", "form": "glide set, unreconstructed", "defect": "As in place of Se", "series": ["Substitutes for Se, and its vacancy, at the 30° Shockley partial (Zn core) in ZnSe, by defect", "As in place of Se at the dislocations of ZnSe, by dislocation"], "definition": "The defect's energy in the perfect crystal less that at its best place found at the core, each over the same cell without it, so that a positive value means attraction. The defect is defined by the atoms added and removed, and may take any shape. The main value has the Fermi level at the middle of each method's own gap, and on each side the charge that HSE06 makes stable there, among those found. The cores' own bands keep their filling.", "cell": "A periodic cell of 576 atoms, 16.0 Å long along the line, has two straight dislocations of opposite sign, joined by a ribbon of intrinsic stacking fault. Each lies 19 Å from the nearest other, and the cell was strained to cancel its mean stress, except along the line. The two cores are chemically unlike, and can carry opposite charges, which shifts each one's electrostatic potential. One dislocation takes the defect.", "method": "Plane-wave PAW DFT in our DFT code, at 0 K, with no vibrations or spin–orbit coupling. Every run has a cutoff of 330 eV (the middle of its fade, and below the program's default for many elements), with our DFT code's larger frozen core for Se, and Gaussian smearing of 0.01 eV. r²SCAN relaxed the structures, at its own lattice. The values in HSE06 and a dielectric-dependent r²SCAN hybrid (15.6% exact exchange, which is 1/ε∞ in r²SCAN) are single points on those. Each supercell's energy follows our DFT code's search for lower electronic states, magnetic ones included. The reference is a perfect supercell of 576 atoms with the same length along the line. Forces are under 0.02 eV/Å, at the k-point (¼, ¼, ¼). Charged cells have Kumagai and Oba's correction, with r²SCAN's static permittivity (a mean of 9.5), and the two cells are aligned by the potential at the atoms farthest from the cores. A charge counts only where our own test finds its carriers bound to the defect, and not spread through the cell or along a core. A carrier that only a hybrid's own relaxation would trap is missed.", "search": "At the core the learned potential PET-MAD made 57 relaxations, from unlike sites and from random leaps. At each charge of the main search another learned potential relaxed 35 starts. DFT relaxed 11 structures: the lowest of those and some sites picked for their strain or bonding, and at other charges its own lowest and some with a bond opened. The perfect crystal was searched likewise, with 10 in DFT, some from forms that were found in another supercell. At the charge +1 in the perfect crystal, r²SCAN's lowest state is a triplet, but the energy in HSE06 is that of another structure (3 Zn + 1 Se at 2.38–2.55 Å), which in r²SCAN has no net spin and lies 0.31 eV higher.", "known_errors": "This kind of calculation missed its small check against measurements. In Si, r²SCAN binds neutral O 44% and neutral B 90% more strongly than measured, and neutral Au 53% more weakly, though measurements average over sites. A weaker check of sites, mostly against images of nitride alloys, passed with 9 of 10: in eight cases in GaN, AlN and diamond (four from one experiment) r²SCAN puts the solute on the observed side of the core, as its size alone would, and in GaN it picks the dislocation that gathers more Al, but not the one that gathers more Mg. Binding energies in other hosts, and the charge levels, are unchecked. In 15 repeats, a cell with 1.8 times the atoms changed r²SCAN's binding by 0.025 eV (3%) on average, and by up to 0.08 eV (20%) for a charged dopant in GaAs. In 5, a longer line changed it by 0.016 eV (1%) on average. In 29 random cases, two searches from different seeds, one twice as wide and neither with exchanges of atoms, gave main values within 0.05 eV in 25. For a vacancy and an interstitial in SiC they differed by 0.6 and 0.7 eV (19 and 66%). In 6 cases the energy at some charge differed by over 0.1 eV, so the other charges and the levels are less sure. On 67 bindings in 14 semiconductors, r²SCAN in VASP differed by 0.024 eV (2%) on average, and at most by 0.18 eV (43%), for Cu in InP. That leaves out five in which VASP ended in another spin state, and those in which it gave no value. In 58 tests of r²SCAN, PBEsol and RPBE on small cells, these settings gave forces within 0.5% of those at 600 eV with the default cores.", "doubts": ["A charged defect's binding here includes the electrostatic potential of a charged line, which depends on the distance to the other core, and in a real crystal on its screening."], "charge": {"at_the_core": -1, "in_the_perfect_crystal": -1}, "binding_energy_eV": {"r²SCAN": 0.68, "HSE06": 0.72, "dielectric-dependent r²SCAN hybrid": 0.72}, "agreement": "All find attraction. They span 0.04 eV, or 6% of their mean size.", "by_charge": {"+3": {"r²SCAN at the core": "not calculated", "r²SCAN in the perfect crystal": "leaves holes in a band"}, "+1": {"r²SCAN at the core": "leaves holes in a band", "r²SCAN in the perfect crystal": "4 Zn at 2.39–2.46 Å, 2.0 μB"}, "0": {"r²SCAN at the core": "leaves holes in a band", "r²SCAN in the perfect crystal": "4 Zn at 2.39–2.44 Å, 1.0 μB"}, "−1": {"r²SCAN at the core": "4 Zn at 2.31–2.42 Å, 0.0 μB", "r²SCAN in the perfect crystal": "4 Zn at 2.36 Å, 0.0 μB", "binding_eV": {"r²SCAN": 0.68, "HSE06": 0.72}}}, "charge_levels": {"about": "Transitions between the charges that count, in eV above the perfect crystal's valence edge, so with no shallow, hydrogen-like ones. HSE06 has only the charges that r²SCAN makes stable, or nearly so, in or near its gap, at the core or in the crystal. The core's are given only within the window in which the clean core stays neutral, as judged by the clean array's bands and by opening or forming a bond to trap two carriers, with like trials of one.", "r²SCAN": {"crystal's_gap": 1.88, "in_the_perfect_crystal": {"0/−1": 0.28}, "window": [0.57, 1.56], "at_the_core": "none found", "binding_eV_with_the_Fermi_level_at_the_window's_ends": [0.68, 0.68]}, "HSE06": {"crystal's_gap": 2.42, "in_the_perfect_crystal": {"+1/0": 0.25, "0/−1": 0.53}, "window": [0.62, 2.0], "at_the_core": "none found", "binding_eV_with_the_Fermi_level_at_the_window's_ends": [0.72, 0.72]}}, "by_place": {"about": "r²SCAN's binding at each unlike place that it relaxed, with the charge −1 there and in the perfect crystal.", "columns": ["x from the core's middle (Å)", "y", "the clean site's volume (% over the crystal's)", "nearest atoms", "binding (eV)"], "rows": [[2.0, -0.9, 3.5, "4 Zn at 2.31–2.42 Å", 0.68], [-2.0, -0.9, 2.4, "4 Zn at 2.31–2.41 Å", 0.67], [0.0, 2.5, -1.7, "4 Zn at 2.31–2.37 Å", 0.48], [-0.5, -4.1, 3.8, "4 Zn at 2.35–2.39 Å", 0.46], [5.5, -1.0, 0.7, "4 Zn at 2.34–2.38 Å", 0.28], [-9.3, 8.9, 0.0, "4 Zn at 2.35–2.36 Å", 0.0, "between the dislocations"]]}, "structures_in_r²SCAN": {"about": "Of the main states. Atoms are given in Å from the guest, with z along the line, and at the core y normal to {111}. The crystal's nearest neighbours are 2.45 Å apart. A Löwdin charge depends on its basis, and suits only a comparison of the two places.", "clean_core": {"period_ang": 4.01, "in_8.01_ang_of_line": {"rings_of_3_4_5_or_7_atoms": {}, "atoms_without_their_four_usual_neighbours": {"Zn bonded to 3 Se": 2}}, "shortest_and_longest_bonds_ang": {"Zn–Se": [2.36, 2.52]}, "least_and_greatest_bond_angle_deg": [94, 125]}, "at_the_core": {"ang_from_the_core's_middle": 2.2, "side": "away from the extra half-plane (stretched)", "clean_site's_Voronoi_volume_percent_over_the_crystal's": 3.5, "clean_site's_neighbours": {"Zn": 4}, "electron's_potential_energy_at_the_clean_site_over_the_far_atoms'_eV": -0.61, "nearest_atoms": "4 Zn at 2.31–2.42 Å", "ang_off_its_site": 0.08, "host_atoms_that_moved_over_0.3_bonds": 0, "Lowdin_charge_e": -1.45, "moment_added_to_the_cell_muB": 0.0, "charge_correction_eV": 0.08, "atoms": ["As 0.00 0.00 0.00", "Zn -1.97 1.08 0.56", "Zn 1.23 0.87 -1.84", "Zn -0.17 -2.38 -0.21", "Zn 1.18 0.84 1.94", "Se 1.01 -3.29 1.79", "Zn -1.92 1.06 -3.27", "Se 1.44 3.33 -1.61", "Se 0.07 0.00 -3.97", "Se 3.51 0.00 -1.97", "Se 3.49 0.00 2.06", "Se -1.99 3.47 0.69", "Se 0.06 0.01 4.07", "Se 1.00 -3.30 -2.21", "Se -2.53 -3.23 -0.55", "Se -4.04 0.04 1.17", "Zn 0.35 4.20 0.43", "Se 1.42 3.29 2.40"]}, "in_the_perfect_crystal": {"nearest_atoms": "4 Zn at 2.36 Å", "ang_off_its_site": 0.0, "host_atoms_that_moved_over_0.3_bonds": 0, "Lowdin_charge_e": -1.46, "moment_added_to_the_cell_muB": 0.0, "charge_correction_eV": 0.08, "atoms": ["As 0.00 0.00 0.00", "Zn -1.11 0.78 1.92", "Zn -1.11 0.78 -1.92", "Zn 2.22 0.78 0.00", "Zn 0.00 -2.36 0.00", "Se -0.01 0.01 -4.02", "Se -0.01 0.01 4.02", "Se 2.33 3.27 0.00", "Se 3.49 0.00 -2.00", "Se 3.49 0.00 2.00", "Se -1.17 3.28 -2.02", "Se -1.17 3.28 2.02", "Se -2.31 -3.29 0.00", "Se -3.48 0.01 -2.02", "Se -3.48 0.01 2.02", "Se 1.16 -3.29 -2.00", "Se 1.16 -3.29 2.00"]}}, "run_times": ["r²SCAN relaxation of the host alone in the dipole's cell, with a search for lower electronic states, in our DFT code (576 atoms): 45 s on one H100.", "a search of a defect's sites and shapes, with the learned potential PET-MAD, 2 runs (576 atoms): 219 to 280 s each on 16 vCPUs (AMD EPYC).", "r²SCAN relaxation of the defect in the dipole's cell, with a search for lower electronic states, in our DFT code, 11 runs (576 atoms): 47 to 297 s each on one H100.", "relaxations with a learned potential, and not DFT, 4 runs (576 atoms): 3 to 7 s each on one shared H100.", "HSE06 single point of the defect in the dipole's cell, with a search for lower electronic states, in our DFT code, 2 runs (576 atoms): 122 to 123 s each on one H100.", "HSE06 single point of the host alone in the dipole's cell, with a search for lower electronic states, in our DFT code (576 atoms): 102 s on one H100.", "r²SCAN relaxation of carriers that the clean core traps, in the dipole's cell, with a search for lower electronic states, in our DFT code, 6 runs (576 atoms): 46 to 294 s each on one H100.", "r²SCAN relaxation of the host after the guest has left, in the dipole's cell, with a search for lower electronic states, in our DFT code (576 atoms): 59 s on one H100.", "HSE06 single point of carriers that the clean core traps, in the dipole's cell, with a search for lower electronic states, in our DFT code (576 atoms): 100 s on one H100.", "dielectric-dependent r²SCAN hybrid single point of the defect in the dipole's cell, with a search for lower electronic states, in our DFT code (576 atoms): 162 s on one H100.", "dielectric-dependent r²SCAN hybrid single point of the host alone in the dipole's cell, with a search for lower electronic states, in our DFT code (576 atoms): 134 s on one H100.", "r²SCAN relaxation of the host alone in the perfect supercell, with a search for lower electronic states, in our DFT code (576 atoms): 46 s on one H100.", "r²SCAN relaxation of the defect in the perfect supercell, with a search for lower electronic states, in our DFT code, 10 runs (576 atoms): 47 to 308 s each on one H100.", "a search with a learned potential, with no result, 3 runs: 0 s each on 4 vCPUs.", "relaxations with the learned potential PET-MAD, and not DFT, 3 runs (576 atoms): 256 to 353 s each on 16 vCPUs (AMD EPYC, Intel Xeon).", "HSE06 single point of the defect in the perfect supercell, with a search for lower electronic states, in our DFT code, 4 runs (576 atoms): 120 to 150 s each on one H100.", "HSE06 single point of the host alone in the perfect supercell, with a search for lower electronic states, in our DFT code (576 atoms): 96 s on one H100.", "dielectric-dependent r²SCAN hybrid single point of the defect in the perfect supercell, with a search for lower electronic states, in our DFT code (576 atoms): 157 s on one H100.", "dielectric-dependent r²SCAN hybrid single point of the host alone in the perfect supercell, with a search for lower electronic states, in our DFT code (576 atoms): 143 s on one H100."]}